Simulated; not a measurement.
{"formula": "Cs2MgCdAs2", "space_group": "P-4m2", "property": "effective masses", "method": {"name": "r²SCAN+rVV10 without spin–orbit coupling or phonons, as the bare bands' conductivity masses, averaged over each edge's carriers at 300 K", "program": "The DFT code and BoltzTraP2 26.3.1", "known_error": "In our tests against HSE06 with spin–orbit coupling, r²SCAN's mean masses were 8% off for the electrons of 12 semiconductors and 13% off for the holes of nine, which were mostly too light."}, "notes": ["A carrier's mass is the harmonic mean over directions.", "The distance to the next band is the least at one k-point, among the states within 0.1 eV of the edge.", "Spin–orbit coupling splits a degenerate valence top, and can make the holes' density-of-states mass lighter."], "caution": "The crystal's structure or ground state is in some doubt; see the notes after the results.", "structure": {"cell": {"a": 4.613, "c": 8.592}, "sites": [["Cs", "2g", 0, 0.5, 0.3577], ["Mg", "1a", 0, 0, 0], ["Cd", "1b", 0.5, 0.5, 0], ["As", "2g", 0, 0.5, 0.823]], "relaxed_in": "r²SCAN+rVV10", "starting_structure": "a calculated one from the Open Quantum Materials Database"}, "values": {"electron_mass_mₑ": 0.28, "electron_masses_by_direction_mₑ": {"in the ab plane": 0.21, "along c": 0.85}, "electron_density_of_states_mass_mₑ": 0.31, "effective_density_of_conduction_states_at_300_K_per_cm3": 4.4e+18, "conduction_bottom_at": "Γ", "distance_to_the_next_conduction_band_eV": 0.48, "hole_mass_mₑ": 0.61, "hole_masses_by_direction_mₑ": {"in the ab plane": 0.42, "along c": 4.5}, "hole_density_of_states_mass_mₑ": 1.8, "effective_density_of_valence_states_at_300_K_per_cm3": 5.9e+19, "valence_top_at": "Z", "distance_to_the_next_valence_band_eV": 0.0}, "ground_state": {"method": "r²SCAN+rVV10", "program": "dft", "energy_above_hull_meV_per_atom": 0, "magnetic_order": "none"}, "notes_on_the_results": {"notes": ["Two bands meet at the valence top, to within 5 meV.", "The remaining notes are on the crystal's structure and ground state.", "At its size, the gap in r²SCAN+rVV10 is typically 20 to 40% too narrow, by our tests, and can be under half the real one."]}, "run_times": {"this_property": ["r²SCAN+rVV10 single point with band energies, 3 runs (6 atoms, 128 k-points): from 14 s (bands at 1 k-point) to 36 s (bands at 100 k-points) on 4 vCPUs (Intel Xeon), summing to 72 s.", "r²SCAN+rVV10 single point with band energies, 4 runs (6 atoms, 128 k-points): from 10 s (bands at 196 k-points) to 17 s (bands at 320 k-points) on 16 vCPUs (Intel Xeon), summing to 51 s.", "BoltzTraP2, band interpolation and Boltzmann transport (6 atoms, 4 bands, 560 irreducible k-points): 14 s on 4 vCPUs (AMD EPYC).", "Together these used 19 vCPU-minutes."]}}